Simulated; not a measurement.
{"formula": "SrMg2InGe", "space_group": "I4mm", "property": "relaxed structure and formation energy", "method": {"name": "r²SCAN", "program": "dft", "known_error": "On alloys and other crystals with few anions or none in our tests, it missed measured formation enthalpies by 0.05 eV per atom and volumes by 1.5% on average. Its competing phases and elements may have used any of our builds. Put on one zero, their energies agreed within 0.13 meV per atom in nine of ten, but about one magnetic run in fifty ended in another state."}, "notes": ["A learned potential took the relaxation's first steps, and DFT finished it. No distortion of lower symmetry was looked for, except any that an order of spins or orbitals brings, so the crystal may be unstable against one.", "The hull is built from a list of measured and predicted phases of these elements, in the same method. Most of those were relaxed by a learned potential and then loosely by DFT, which in a few left the potential's cell as it was.", "The states at the Fermi level are averaged over about 0.1 eV.", "Our list of phases has no other structure of this formula, so none was compared."], "values": {"formation_energy_eV_per_atom": -0.472, "energy_above_hull_meV_per_atom": 14, "cohesive_energy_eV_per_atom": 2.77, "band_gap_eV": 0.0, "states_at_fermi_level_per_eV_per_atom": 0.24, "unenhanced_sommerfeld_coefficient_mJ_per_K2_per_mol_of_atoms": 0.56, "density_g_per_cm3": 4.21, "volume_Å3_per_atom": 25.51, "magnetic_order": "none", "dimensions_of_bonding": 3, "is_polar": true, "nearest_neighbours_Å": {"In–Ge": 2.71, "Mg–Ge": 2.78, "Sr–Ge": 3.49}, "neighbours": {"Sr": "4 Ge at 3.49 Å, 4 In at 3.52 Å and 8 Mg (4 at 3.68 and 4 at 3.94 Å)", "Mg": "2 Ge at 2.78 Å, 2 In at 2.92 Å, 4 Mg at 3.23 Å and 4 Sr (2 at 3.68 and 2 at 3.94 Å)", "In": "1 Ge at 2.71 Å, 4 Mg at 2.92 Å and 4 Sr at 3.52 Å", "Ge": "1 In at 2.71 Å, 4 Mg at 2.78 Å and 4 Sr at 3.49 Å"}, "lowest_mixture_of_other_formulas": [{"formula": "Mg2Ge", "space_group": "Fm-3m", "share_of_atoms": 0.3, "formation_energy_eV_per_atom": -0.351, "structure_is_from": "the Materials Project"}, {"formula": "SrMgGe", "space_group": "P4/nmm", "share_of_atoms": 0.3, "formation_energy_eV_per_atom": -0.64, "structure_is_by_analogy": true}, {"formula": "SrMg2In2", "space_group": "I4/mmm", "share_of_atoms": 0.25, "formation_energy_eV_per_atom": -0.382, "structure_is_from": "the Materials Project"}, {"formula": "SrIn2", "space_group": "P6_3/mmc", "share_of_atoms": 0.15, "formation_energy_eV_per_atom": -0.621, "structure_is_from": "the Materials Project"}], "energy_above_that_mixture_meV_per_atom": 14}, "structure": {"cell": {"a": 4.573, "c": 12.198}, "sites": [["Sr", "2a", 0, 0, 0], ["Mg", "4b", 0, 0.5, 0.2366], ["In", "2a", 0, 0, 0.3854], ["Ge", "2a", 0, 0, 0.6074]], "relaxed_in": "r²SCAN", "before_relaxation": {"source": "a calculated one from the Open Quantum Materials Database", "space_group": "I4mm", "cell": {"a": 4.586, "c": 12.341}, "sites": [["Sr", "2a", 0, 0, 0], ["Mg", "4b", 0, 0.5, 0.237], ["In", "2a", 0, 0, 0.3862], ["Ge", "2a", 0, 0, 0.6083]]}}, "notes_on_the_results": {"notes": ["The formation energy is relative to fcc Sr (ferromagnetic in r²SCAN, unlike the real metal; the moments lower that metal by about 8 meV per Sr atom), hcp Mg, tetragonal In and diamond Ge.", "No moments survive from a start with parallel spins."]}, "run_times": {"relaxation_and_ground_state": ["The learned potential PET-MAD, first guess at the structure, which DFT may not use (5 atoms): 9 s on 4 vCPUs (AMD EPYC).", "r²SCAN single point, 4 runs (5 atoms): from 7 s (243 k-points, light settings) to 11 s (75 k-points, spin-polarised) on 4 vCPUs (AMD EPYC), summing to 37 s.", "r²SCAN relaxation (5 atoms, 288 k-points, 6 steps): 16 s on 4 vCPUs (AMD EPYC).", "r²SCAN relaxation (5 atoms, 800 k-points, 4 steps): 12 s on 16 vCPUs (AMD EPYC).", "r²SCAN single point with band energies (5 atoms, 400 k-points, bands at 153 k-points): 22 s on 4 vCPUs (AMD EPYC).", "Together these used 8.8 vCPU-minutes."]}}